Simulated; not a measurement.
{"formula": "CsPuH2Br8", "space_group": "P-1", "property": "band gap", "method": {"name": "HSE06, without phonons or spin–orbit coupling", "program": "dft", "known_error": "We have no test on such magnets, and in our tests on four magnetic dioxides of actinides HSE06 missed the measured gap by 0.3 eV on average."}, "notes": ["Whether the gap is direct is judged in the zone of the magnetic cell, which is twice as large as the crystal's primitive cell and folds its bands.", "Spin–orbit coupling, which is left out, splits a partly filled f shell, and may change this gap markedly.", "The remaining notes are on the crystal's structure and ground state.", "A partly filled 5f shell has several states in r²SCAN, and a calculation can end in one that is up to 0.1 eV per atom above the lowest, with another gap and another ranking of the magnetic orders.", "r²SCAN puts the filled 5f levels of plutonium too high and the empty ones too low, so the real gap may be much wider than r²SCAN's, as it was by 1.5 to 2 eV in our tests of three dioxides.", "r²SCAN+rVV10 can choose the wrong magnetic order, or give one to a crystal that really has none."], "caution": "The crystal's structure or ground state is in some doubt; see the notes after the results.", "values": {"band_gap_eV": 1.51, "gap_type": "indirect, but nearly direct", "least_direct_gap_eV": 1.54, "band_gap_with_spin_orbit_eV": null}, "structure": {"cell": {"a": 6.786, "b": 6.678, "c": 9.397, "alpha": 91.41, "beta": 61.28, "gamma": 81.5}, "sites": [["Cs", "1a", 0, 0, 0], ["Pu", "1b", 0, 0, 0.5], ["H", "2i", 0.4518, 0.3914, 0.7232], ["Br", "2i", 0.3219, 0.7774, 0.5508], ["Br", "2i", 0.0032, 0.3211, 0.672], ["Br", "2i", 0.324, 0.1113, 0.2252], ["Br", "2i", 0.3229, 0.4517, 0.897]], "relaxed_in": "r²SCAN+rVV10", "starting_structure": "a calculated one from the Alexandria database"}, "ground_state": {"method": "r²SCAN+rVV10", "program": "dft", "energy_above_hull_meV_per_atom": 42, "band_gap_eV": 0.85, "band_gap_with_spin_orbit_eV": 0.91, "magnetic_order": "antiferromagnetic"}, "notes_on_the_results": {"notes": ["HSE06 with spin–orbit coupling isn't set up here for magnets. The change that the coupling makes in r²SCAN+rVV10 would leave a gap of 1.57 eV, but what it does to this partly filled shell there needn't hold in HSE06.", "The remaining notes are on the crystal's structure and ground state.", "The crystal's relaxation moved far from the starting structure.", "The crystal's strongest bonds, judged by their lengths, formed layers before its relaxation, and now form a three-dimensional network.", "The ground state's moments on plutonium are the spins alone, without the orbital moments that spin–orbit coupling brings. The real moments on plutonium, and their order, may be quite different, or they may vanish."]}, "run_times": {"this_property": ["HSE06 single point with band energies, 2 runs (24 atoms, 12 k-points, bands at 8 k-points, spin-polarised): 23 to 37 min each on 32 vCPUs.", "PBEsol+U single point, 2 runs (24 atoms, 6 k-points, spin-polarised): 46 to 62 s each on 4 vCPUs (Intel Xeon).", "PBEsol+U search for the lowest filling of the orbitals (24 atoms, 6 k-points, spin-polarised, light settings): 2.9 min on 4 vCPUs (Intel Xeon).", "Together these used 33 vCPU-hours."]}}